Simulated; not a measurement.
{"conductor": "Ir (fcc)", "space_group": "Fm-3m (225)", "shape": "a free-standing wire along [111]", "atoms_in_the_bare_cut's_repeat": "Ir31", "nominal_diameter_nm_at_r²SCAN's_lattice": 0.92, "series": ["The wires of Ir (fcc) along [111]", "Conductors' bare wires of about 0.8 nm in diameter"], "about": "The ballistic conductance counts the channels that are open along the current, with the atoms at rest. It's the most that this perfect periodic structure could pass, with ideal contacts, and isn't a resistivity: a real line conducts far less once it's longer than a mean free path, and roughness can scatter its surface's states most.", "method": "Plane-wave PAW DFT in VASP, in r²SCAN, PBEsol and RPBE, at 450 eV, with the datasets Ir, about 11 Å of vacuum and no dipole correction. The structure is r²SCAN's, and in PBEsol and RPBE it's scaled evenly to that method's own bulk volume, without being relaxed again. The self-consistent run, which gives the work function, has a Gaussian smearing of 0.06 eV, and k-points that span 60 Å or more. In its fixed potential we took the bands and their slopes at 30 k-points in r²SCAN, on a mesh that is 3 times as fine near the Fermi level. Our own script then continued each level linearly across its cell of that mesh, found the chemical potential at 300 K, and averaged the number of open channels over the electrons' energies. The bulk's values are calculated likewise, along the same direction. The nominal diameter and cross-section are those of a cylinder that holds the conductor's atoms at the bulk's mean volume for an atom. The excess energy is at 0 K, over as much of the bulk crystal as its atoms make. 1 fΩ m² is 10⁻¹⁵ Ω m², and one quantum is 77.5 µS.", "structure_found_by": "Of the round cuts of about this diameter through the crystal, we took the one that breaks the fewest bonds for its girth, by a count of bonds and not by DFT. It keeps r²SCAN's bulk lattice along its axis, in the shortest repeat. PBEsol relaxed all its atoms, both as cut and from a shaken start with no symmetry. The shaken one ended no lower, to within 9 meV, so r²SCAN then relaxed the other. Longer repeats and other packings weren't searched, so it needn't be the lowest form, and a real wire might reconstruct or break up. r²SCAN's relaxation has 0.1 eV of smearing, and k-points that span 40 Å or more. With those it also tried a start with parallel moments and one with mixed signs. The cell is 0.499 eV lower with moments, so it was relaxed again with them, and the other methods start from those. Each method's final run also started from larger moments, whose state is taken, with no further relaxation, if it's over 3 meV lower. Another magnetic order may be lower still.", "tests": "Our sums gave free electrons' exact conductance within 1% in one, two and three dimensions, but they can miscount at a node or a small gap, usually upwards, unless the mesh there is very fine. Several metals' bulk conductances are within about 1% of those that a second code, our DFT code, gave by another method, and CoSi's and CuAl2's within 3%. A finer mesh moved most tested bulks' by at most about 1%. In six wires, of Cu, Ru, Mo, NiAl, CoSi and NbAs, a cutoff of 600 eV, 5 Å more vacuum or denser k-points in the self-consistent run moved r²SCAN's conductance by at most 1.3%, its excess energy by 0.2% and its work function by 0.09 eV (2%). Two other settings matter more. ", "lab_check": "The conductance hasn't been checked against measurements. The work functions missed our check, on 24 clean faces of ten elements, in films of 1.5 nm or more, against Derry, Kern and Worth's recommended values (as arXiv:1902.07811 quotes them). On average r²SCAN's were 0.28 eV (5.9%) off, PBEsol's 0.20 eV (4.2%) and RPBE's 0.41 eV (8.7%), mostly too low, where our mark was 5%. Their changes between faces were 38 to 43% off, against a mark of 35%, though about 89% had the right sign.", "doubts": ["Some of these results are doubtful; see the notes after them."], "results": {"r²SCAN": {"ballistic_conductance_along": {"[111]": {"in_quanta_of_2e2_over_h": 5.94, "per_area_of_the_cross_section_per_fOhm_m2": 0.693, "the_bulk's_per_fOhm_m2": 1.89, "over_the_bulk's": 0.367, "quanta_with_the_chemical_potential_shifted_by_eV": {"-0.2": 5.75, "-0.1": 4.67, "+0.1": 7.9, "+0.2": 7.59}, "percent_in_the_up_spin": 57, "conductivity_over_the_bulk's_if_all_states_had_one_lifetime": 0.142}}, "density_of_states_at_the_chemical_potential_per_eV_and_atom_of_the_conductor": 0.796, "the_bulk's_density_of_states": 0.876, "work_function_eV": 5.09, "excess_energy_eV_per_atom": 1.315, "excess_energy_per_nominal_surface_J_m2": 3.39, "moments_in_the_atoms'_spheres_muB": {"least": -0.19, "most": 0.67, "sum": 8.03}}, "PBEsol": {"lengths_scaled_by": 0.9951, "ballistic_conductance_along": {"[111]": {"in_quanta_of_2e2_over_h": 6.22, "per_area_of_the_cross_section_per_fOhm_m2": 0.733, "the_bulk's_per_fOhm_m2": 1.93, "over_the_bulk's": 0.38, "quanta_with_the_chemical_potential_shifted_by_eV": {"-0.2": 6.07, "-0.1": 5.85, "+0.1": 7.49, "+0.2": 9.93}, "percent_in_the_up_spin": 60, "conductivity_over_the_bulk's_if_all_states_had_one_lifetime": 0.0868}}, "density_of_states_at_the_chemical_potential_per_eV_and_atom_of_the_conductor": 1.76, "the_bulk's_density_of_states": 0.895, "work_function_eV": 5.25, "excess_energy_eV_per_atom": 1.403, "excess_energy_per_nominal_surface_J_m2": 3.65, "moments_in_the_atoms'_spheres_muB": {"least": -0.01, "most": 0.28, "sum": 3.95}}, "RPBE": {"lengths_scaled_by": 1.0091, "ballistic_conductance_along": {"[111]": {"in_quanta_of_2e2_over_h": 6.8, "per_area_of_the_cross_section_per_fOhm_m2": 0.779, "the_bulk's_per_fOhm_m2": 1.88, "over_the_bulk's": 0.415, "quanta_with_the_chemical_potential_shifted_by_eV": {"-0.2": 7.27, "-0.1": 5.57, "+0.1": 7.58, "+0.2": 8.89}, "percent_in_the_up_spin": 52, "conductivity_over_the_bulk's_if_all_states_had_one_lifetime": 0.117}}, "density_of_states_at_the_chemical_potential_per_eV_and_atom_of_the_conductor": 1.58, "the_bulk's_density_of_states": 0.967, "work_function_eV": 4.97, "excess_energy_eV_per_atom": 1.131, "excess_energy_per_nominal_surface_J_m2": 2.86, "moments_in_the_atoms'_spheres_muB": {"least": -0.07, "most": 0.51, "sum": 6.95}}, "PBEsol+SOC": {"no_result": "It's magnetic in PBEsol, and we added spin–orbit coupling only where there are no moments."}}, "agreement_on_the_conductance_per_area": {"[111]": {"range_across_methods_as_percent_of_their_mean": 12, "it_is": "below the bulk's in every method"}}, "inside_the_wire": {"about": "In r²SCAN. The shares of the conductance along [111] weigh each state by its projections on the atoms' spheres, which favour d orbitals.", "a_bond_joins_atoms_of_the_ideal_cut_within_A": 3.27, "percent_of_the_bulk's_bonds_lost": 29, "mean_change_in_a_bond's_length_percent": -2.0, "widest_distance_across_between_nuclei_A": 8.0, "percent_of_atoms_that_lost_a_bond": 77, "percent_of_the_conductance_on_those": 81}, "structure_in_r²SCAN": {"repeat_A": [[6.6725, 0.0, 0.0]], "currents'_directions": {"[111]": [1.0, 0.0, 0.0]}, "atoms_A": [["Ir", 0.0, 4.825, 8.357], ["Ir", 4.5, 5.578, 7.052], ["Ir", 2.172, 6.332, 8.357], ["Ir", 2.172, 4.072, 7.052], ["Ir", 4.5, 5.578, 9.662], ["Ir", 4.5, 3.318, 8.357], ["Ir", 2.172, 4.072, 9.662], ["Ir", 0.0, 7.201, 6.985], ["Ir", 0.0, 4.825, 5.613], ["Ir", 0.0, 7.201, 9.729], ["Ir", 0.0, 2.449, 6.985], ["Ir", 0.0, 4.825, 11.101], ["Ir", 0.0, 2.449, 9.729], ["Ir", 2.198, 6.372, 5.678], ["Ir", 4.475, 7.918, 8.357], ["Ir", 4.475, 3.278, 5.678], ["Ir", 2.198, 6.372, 11.036], ["Ir", 2.198, 1.732, 8.357], ["Ir", 4.475, 3.278, 11.036], ["Ir", 2.272, 1.799, 10.939], ["Ir", 4.4, 7.851, 5.775], ["Ir", 4.4, 5.548, 4.446], ["Ir", 2.272, 8.574, 7.028], ["Ir", 2.272, 4.102, 4.446], ["Ir", 2.272, 8.574, 9.687], ["Ir", 2.272, 1.799, 5.775], ["Ir", 4.4, 7.851, 10.939], ["Ir", 4.4, 1.076, 7.028], ["Ir", 4.4, 5.548, 12.269], ["Ir", 4.4, 1.076, 9.687], ["Ir", 2.272, 4.102, 12.269]], "their_moments_muB": [-0.16, -0.02, -0.02, -0.02, -0.02, -0.02, -0.02, -0.12, -0.12, -0.12, -0.12, -0.12, -0.12, 0.24, 0.24, 0.24, 0.24, 0.24, 0.24, 0.68, 0.68, 0.68, 0.68, 0.68, 0.68, 0.68, 0.68, 0.68, 0.68, 0.68, 0.68]}, "notes_on_the_results": {"doubts": ["A start with moments didn't settle or gave no result, so a lower magnetic state may be missed.", "It has moments in r²SCAN, unlike the bulk in these runs. r²SCAN tends to overestimate a metal's moments, so they may be too large or spurious.", "The methods differ by over half on the largest moment, which is part of their spread."]}, "run_times": ["r²SCAN relaxation of a bulk crystal, in VASP, 2 runs (1 atoms): 13 to 29 s each on 16 vCPUs (AMD EPYC).", "r²SCAN bands of a bulk crystal, in VASP (1 atoms): 200 s on 16 vCPUs (AMD EPYC).", "PBEsol relaxation of a bulk crystal, in VASP, 2 runs (1 atoms): 6 to 26 s each on 16 vCPUs (AMD EPYC).", "PBEsol bands of a bulk crystal, in VASP (1 atoms): 95 s on 16 vCPUs (AMD EPYC).", "RPBE relaxation of a bulk crystal, in VASP, 2 runs (1 atoms): 7 to 15 s each on 16 vCPUs (AMD EPYC).", "RPBE bands of a bulk crystal, in VASP (1 atoms): 379 s on 16 vCPUs (AMD EPYC).", "PBEsol bands with spin–orbit coupling of a bulk crystal, in VASP (1 atoms): 740 s on 16 vCPUs (AMD EPYC).", "PBEsol relaxation of a wire, in VASP, 2 runs (31 atoms): 511 to 662 s each on 32 vCPUs (AMD EPYC, Intel Xeon).", "r²SCAN relaxation of a wire, in VASP, 2 runs (31 atoms): 552 to 1,381 s each on 32 vCPUs (AMD EPYC).", "r²SCAN single point of a wire, in VASP, 4 runs (31 atoms): 1,475 to 6,692 s each on 32 vCPUs (AMD EPYC, Intel Xeon).", "r²SCAN bands of a wire, in VASP (31 atoms): 5,256 s on 32 vCPUs (Intel Xeon).", "r²SCAN single point of a bulk crystal, in VASP (1 atoms): 25 s on 16 vCPUs (AMD EPYC).", "PBEsol bands of a wire, in VASP (31 atoms): 2,823 s on 32 vCPUs (AMD EPYC).", "PBEsol single point of a wire, in VASP (31 atoms): 507 s on 32 vCPUs (AMD EPYC).", "PBEsol single point of a bulk crystal, in VASP (1 atoms): 21 s on 16 vCPUs (Intel Xeon).", "RPBE bands of a wire, in VASP (31 atoms): 2,945 s on 32 vCPUs (Intel Xeon).", "RPBE single point of a wire, in VASP (31 atoms): 487 s on 32 vCPUs (AMD EPYC).", "RPBE single point of a bulk crystal, in VASP (1 atoms): 10 s on 16 vCPUs (AMD EPYC)."]}